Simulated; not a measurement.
{"formula": "CaSiN2", "space_group": "I-42d", "property": "relaxed structure and formation energy", "method": {"name": "r²SCAN", "program": "dft", "known_error": "On compounds other than oxides and halides in our tests, it missed measured formation enthalpies by 0.06 eV per atom and volumes by 1.6% on average. Its competing phases and elements may have used any of our builds. Put on one zero, their energies agreed within 0.13 meV per atom in nine of ten, but about one magnetic run in fifty ended in another state."}, "notes": ["A learned potential took the relaxation's first steps, and DFT finished it. No distortion of lower symmetry was looked for, except any that an order of spins or orbitals brings, so the crystal may be unstable against one.", "The hull is built from a list of measured and predicted phases of these elements, in the same method. Most of those were relaxed by a learned potential and then loosely by DFT, which in a few left the potential's cell as it was.", "The formation energy is relative to fcc Ca, diamond Si and N₂ molecules.", "The gap in r²SCAN is typically 20 to 30% too narrow, by our tests."], "values": {"formation_energy_eV_per_atom": -1.431, "energy_above_hull_meV_per_atom": 17, "cohesive_energy_eV_per_atom": 5.51, "band_gap_eV": 4.5, "gap_is_direct": false, "least_direct_gap_eV": 4.69, "density_g_per_cm3": 3.33, "volume_Å3_per_atom": 11.98, "magnetic_order": "none", "dimensions_of_bonding": 3, "is_polar": false, "nearest_neighbours_Å": {"Si–N": 1.75, "Ca–N": 2.43}, "neighbours": {"Ca": "8 N (4 at 2.43 and 4 at 3.03 Å)", "Si": "4 N at 1.75 Å [SiN₄ tetrahedron, angles 105 to 120°]", "N": "2 Si at 1.75 Å (128° apart) and 4 Ca (2 at 2.43 and 2 at 3.03 Å)"}, "shortest_distances_of_other_pairs_Å": {"Ca–Ca": 3.15, "Ca–Si": 3.15, "Si–Si": 3.15}, "lowest_mixture_of_other_formulas": [{"formula": "Ca2Si5N8", "space_group": "Cc", "share_of_atoms": 0.536, "formation_energy_eV_per_atom": -1.41, "structure_is_from": "the Materials Project"}, {"formula": "Ca5Si2N6", "space_group": "C2/c", "share_of_atoms": 0.464, "formation_energy_eV_per_atom": -1.348, "structure_is_from": "the Materials Project"}], "energy_above_that_mixture_meV_per_atom": -51}, "measured": ["Measured on CaSiN2 (Pbca): optical gap 4.5 eV (at an unstated temperature, by diffuse reflectance).", "Measured on CaSiN2 (orthorhombic, Pbca): optical gap 4.16 eV (approximate value, diffuse reflection spectrum).", "Measured on CaSiN2 (orthorhombic, Pbca): optical gap 4.16 eV (powder, diffuse reflection spectrum).", "Measured on CaSiN2 (Pbca): volume 12.11 Å³/atom (150 K, diffraction)."], "structure": {"cell": {"a": 5.23, "c": 7.008}, "sites": [["Ca", "4a", 0, 0, 0], ["Si", "4b", 0, 0, 0.5], ["N", "8d", 0.3534, 0.25, 0.125]], "relaxed_in": "r²SCAN", "before_relaxation": {"source": "a calculated one from the Open Quantum Materials Database", "space_group": "I-42d", "cell": {"a": 5.249, "c": 6.985}, "sites": [["Ca", "4a", 0, 0, 0], ["Si", "4b", 0, 0, 0.5], ["N", "8d", 0.3507, 0.25, 0.125]]}}, "notes_on_the_results": {"notes": ["Through its 8 N, Ca shares faces with 4 Ca, edges with 6 Si, and corners with 12 Ca and 4 Si. Through its 4 N, Si shares edges with 6 Ca, and corners with 4 Ca and 4 Si (Si–N–Si 128°).", "The crystal lies 17 meV per atom above another structure of this formula, one from our own calculations in space group P2_12_12_1. That structure has a formation energy of −1.449 eV per atom and 12.3 Å³ per atom, and is listed with 16 atoms in its primitive cell. On its own mesh of k-points, that structure's gap is 3.8 eV in r²SCAN.", "Another structure of this formula, a measured one (COD 4311197) in space group Pbca, lies 3 meV per atom below the crystal, which counts as a tie, and has nearly the same volume.", "The relaxed crystal is itself among the listed phases, one built by analogy with a form of CaGeN₂.", "No moments survive from a start with parallel spins.", "The band gap is indirect, from the zone-boundary point k = (0, 0, 1) to a point near k = (0.29, 0.29, 0.53). The least direct gap lies at a point near k = (0.28, 0.28, 0.45). Here k is in the reciprocal axes of the conventional cell."]}, "run_times": {"relaxation_and_ground_state": ["The learned potential PET-MAD, first guess at the structure, which DFT may not use (8 atoms): 8 s on 4 vCPUs (Intel Xeon).", "r²SCAN single point, 2 runs (8 atoms): 7 s (384 k-points) and 8 s (5×5×5 k-mesh, spin-polarised) on 4 vCPUs (AMD EPYC).", "r²SCAN relaxation (8 atoms, 5×5×5 k-mesh, 7 steps): 10 s on 4 vCPUs (AMD EPYC).", "r²SCAN single point with band energies, 3 runs (8 atoms, 5×5×5 k-mesh): from 6 s (bands at 14 k-points) to 10 s (bands at 60 k-points) on 4 vCPUs (AMD EPYC), summing to 23 s.", "Together these used 3.7 vCPU-minutes."]}}